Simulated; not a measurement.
{"formula": "ScHf3Zn4", "space_group": "Pmmm", "property": "Bader charges", "method": {"name": "r²SCAN, with Bader's analysis of the density", "program": "our DFT code", "known_error": "In our tests on over 100 crystals, our DFT code's and VASP's mean charges of an element differed by 0.01 e in the median, and by about 0.3 e at most, in perchlorates, where our DFT code's match a calculation with all the electrons."}, "notes": ["Sites are numbered by element in the order of the structure's list, and are given only where an element's atoms differ by 0.05 e or more.", "A Bader charge is not an oxidation state: in a salt it's usually smaller, and in an alloy it also counts how the atoms share the space.", "Our own script averages the atoms' charges, and gives any maximum of the density on a bond between two like atoms of a non-metal or metalloid to those atoms.", "Electrons between the atoms, as in an electride, count as an atom's unless the density has a maximum there.", "The values leave out spin–orbit coupling."], "structure": {"cell": {"a": 3.281, "b": 4.655, "c": 9.323}, "sites": [["Sc", "1a", 0, 0, 0], ["Hf", "1c", 0, 0, 0.5], ["Hf", "2r", 0, 0.5, 0.2503], ["Zn", "1f", 0.5, 0.5, 0], ["Zn", "1h", 0.5, 0.5, 0.5], ["Zn", "2s", 0.5, 0, 0.2494]], "relaxed_in": "r²SCAN", "starting_structure": "a calculated one from the Alexandria database"}, "values": {"mean_charges_e": {"Sc": 1.42, "Hf": 1.06, "Zn": -1.15}, "charges_of_unlike_sites_e": {"Zn1": -1.23, "Zn2": -1.08, "Zn3": -1.15}, "mean_basin_volumes_Å3": {"Sc": 11.8, "Hf": 17.0, "Zn": 19.9}}, "ground_state": {"method": "r²SCAN", "program": "our DFT code", "energy_above_hull_meV_per_atom": 23, "magnetic_order": "none"}, "run_times": {"this_property": ["Our DFT code, r²SCAN single point with Bader charges (8 atoms, 616 k-points): 38 s on 4 vCPUs (AMD EPYC)."]}}